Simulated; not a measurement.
{"subject": "Diffusion of one Al adatom at an A step (with a square microfacet), with In in every second site of its edge, of Al(111)", "series": ["Al adatoms at an A step (with a square microfacet) of Al(111), with a solute in its edge, in which the solute changes"], "substrate": "The cell has Al₇₈In₂ and one adatom, in 11.28 × 11.63 Å at 90°, and is 24.7 Å high. It was cut from the fcc crystal (a = 3.990 Å in r²SCAN+rVV10), with close-packed rows along x, and its lowest 40 atoms are held. The slab is the vicinal (3 2 2) face, whose straight steps have no kinks and lie only four or five rows apart. The added element's arrangement is a chosen model, and wasn't compared with others, such as mixed, clustered or misfitted ones. The clean slab was relaxed in each semilocal method, also from one random shake, which found nothing lower by over 0.02 eV. No other reconstruction was tried, whatever the real face does.", "method": {"r²SCAN+rVV10": "Plane-wave PAW in the DFT code, with a cutoff of 450 eV (the middle of a smooth one), 3 × 3 k-points centred on Γ, Gaussian smearing of 0.15 eV extrapolated to zero, and a dipole correction. Sites and saddles were run without spin, unless a test of each found a lower magnetic state. Each site and saddle is converged to 0.03 eV/Å on DFT's own forces, and each saddle's DFT curvature along its path is negative or nearly zero, unless a doubt says otherwise. Forces had an SCF tolerance of 1e-6 eV an atom, which is looser than the default. Each energy had the default, and the program's search for lower electronic states.", "PBEsol": "Converged in the same way at its own lattice constant (+0.6%), with a cutoff of 420 eV. Its points began at r²SCAN+rVV10's, and it had no search of its own for other sites or paths.", "RPBE": "Converged in the same way at its own lattice constant (+1.9%), with a cutoff of 420 eV. Its points began at r²SCAN+rVV10's, and it had no search of its own for other sites or paths.", "search": "The learned potential PET-MAD-S v1.6.0, corrected to this case's 57 r²SCAN+rVV10 points, proposed the structures. From 22 unlike places it found 8 sites and traced 7 paths between sites, and 4 exchanges with one surface atom, of which DFT followed the lowest if it came within about 0.6 eV of the hops. Every energy here is DFT's, but which sites a saddle joins, and the stability of each point in other directions, rest on that corrected potential.", "left_out": "The energies have no zero-point or thermal part, and no spin–orbit coupling. The cell is neutral, and the surface has no defects but those named."}, "known_errors": ["Against 5 measured barriers along steps, r²SCAN+rVV10's median error is 35% (0.27 eV), and against 10 measured Ehrlich–Schwoebel barriers it is 0.15 eV (120% of their mean size), with 0.68 eV the worst. PBEsol's are 39% and 136%, and RPBE's 30% and 98%. Always guessing the median measured value would err by 18% and 0.05 eV (44%), so both miss our marks. It was noticed afterwards that one measured descent probably counts from a trap at the step's brink. Counted so, r²SCAN+rVV10's median error falls to 0.10 eV (85%), which still misses. Real steps have kinks, at which descent can be easier. On flat faces, mostly of metals, r²SCAN+rVV10's barriers have a median error of 26% against 87 measurements, which misses our mark of 20%.", "Against 26 measured adsorption energies of metal atoms, nearly all on metals, r²SCAN+rVV10's median error is 26% (0.53 eV; always guessing the measured median gives 15%), and it binds too strongly in 21. That misses our mark of 10%.", "A harder search from other starts, begun on another potential, was made for 7 random cases of this sort (1 slower one had not ended, and may do worse). It changed none of 27 barriers by over 0.03 eV, and 1 more had a value in only one of the searches. Rearranged structures are only met by chance, and it met one over 0.1 eV below the usual search's lowest in none of those cases.", "In 4 random cases at steps, one more layer with a finer k-mesh and more vacuum changed barriers by a mean of 0.02 eV (4% of their mean size) and at most 0.05 eV, and adsorption energies by a mean of 0.01 eV (1% or less of their mean size) and at most 0.01 eV. It changed one case's Ehrlich–Schwoebel barriers by more, from +0.09 to -0.06 eV by a hop, and from -0.07 to -0.16 by exchange. Wider terraces weren't tried. "], "meanings": "An adsorption energy is from the clean slab and the free atom, and is negative where the atom binds. The terrace's hop runs along the step, between the first and second rows behind the edge's own. A barrier for descending counts from the lowest site at the brink, or from the terrace's if the brink has none. An Ehrlich–Schwoebel barrier is the descent's saddle less that of the terrace's hop. In an exchange the adatom takes the place of an atom of the edge, and pushes it out to the step's foot. Exchange on the terrace and along the foot isn't covered, though on some (100) faces it is the terrace's easier move.", "doubts": ["Some of these results are doubtful; see the notes after them."], "energies_eV": {"barrier for hopping on the terrace": {"r²SCAN+rVV10": 0.056, "PBEsol": 0.047, "RPBE": 0.06}, "barrier for hopping along the step's foot": {"r²SCAN+rVV10": 0.344, "PBEsol": 0.3, "RPBE": 0.281}, "barrier for descending by a hop": {"r²SCAN+rVV10": 0.569, "PBEsol": 0.603, "RPBE": 0.524}, "Ehrlich–Schwoebel barrier, by a hop": {"r²SCAN+rVV10": 0.555, "PBEsol": 0.561, "RPBE": 0.491}, "barrier for descending by exchange": {"r²SCAN+rVV10": 0.064, "PBEsol": 0.077, "RPBE": 0.06}, "Ehrlich–Schwoebel barrier, by exchange": {"r²SCAN+rVV10": 0.051, "PBEsol": 0.034, "RPBE": 0.027}, "energy at the step's foot, from the terrace": {"r²SCAN+rVV10": -0.621, "PBEsol": -0.596, "RPBE": -0.445}, "adsorption energy at the step's foot": {"r²SCAN+rVV10": -3.441, "PBEsol": -3.517, "RPBE": -2.865}, "adsorption energy in the rearranged structure": {"r²SCAN+rVV10": -3.773}}, "agreement_between_methods": ["The barrier for hopping along the step's foot spans 0.063 eV among these 3 methods, or 20% of their mean size.", "The adsorption energy at the step's foot spans 0.652 eV among these 3 methods, or 20% of their mean size.", "Of descent by a hop and descent by exchange, descent by exchange is lower in r²SCAN+rVV10, PBEsol and RPBE.", "They agree on the sign of each energy that more than one of them gives."], "rates_per_second": {"about": "At 25, 100, 250 and 400 °C, for crossing one copy of that saddle from the site that its barrier counts from, by transition-state theory with no tunnelling or recrossing. Every method takes r²SCAN+rVV10's prefactors, which treat the adatom alone, on a held slab, as a quantum harmonic oscillator. The prefactors haven't been checked against measurements, and an error of 0.1 eV in a barrier changes a rate 49-fold at 25 °C and 5.6-fold at 400 °C.", "hopping on the terrace": {"prefactor": "3.6e12, 3.5e12, 3.5e12, 3.5e12 (from vibrations of 3.9, 4.2 and 6.7 THz at the site, and 4.7 and 6.7 THz across the saddle)", "note": "The barrier is under 3 kT from 25 °C in r²SCAN+rVV10, PBEsol and RPBE. The motion is then no longer by separate hops, and the rate is only a scale.", "r²SCAN+rVV10": "4.0e11, 6.2e11, 1.0e12, 1.3e12", "PBEsol": "5.7e11, 8.2e11, 1.2e12, 1.6e12", "RPBE": "3.5e11, 5.5e11, 9.3e11, 1.3e12", "fastest_over_slowest": "1.7, 1.5, 1.3, 1.3"}, "hopping along the step's foot": {"prefactor": "5.0e12, 5.0e12, 4.9e12, 4.9e12 (from vibrations of 4.7, 5.9 and 6.6 THz at the site, and 5.8 and 6.5 THz across the saddle)", "r²SCAN+rVV10": "7.7e6, 1.1e8, 2.4e9, 1.3e10", "PBEsol": "4.3e7, 4.4e8, 6.4e9, 2.8e10", "RPBE": "8.9e7, 8.0e8, 9.7e9, 3.9e10", "fastest_over_slowest": "12, 7.1, 4, 3"}, "descending by a hop": {"prefactor": "4.9e12, 4.9e12, 4.8e12, 4.8e12 (from vibrations of 3.3, 5.2 and 6.5 THz at the site, and 4.0 and 5.8 THz across the saddle)", "r²SCAN+rVV10": "1.2e3, 1.0e5, 1.6e7, 2.6e8", "PBEsol": "3.1e2, 3.5e4, 7.5e6, 1.5e8", "RPBE": "6.8e3, 4.1e5, 4.3e7, 5.7e8", "fastest_over_slowest": "22, 12, 5.8, 3.9"}, "descending by exchange": {"prefactor": "3.6e12, 3.5e12, 3.5e12, 3.5e12 (assumed to be that for hopping on the terrace, so these rates may be tenfold off or more)", "note": "The barrier is under 3 kT from 25 °C in r²SCAN+rVV10, PBEsol and RPBE. The motion is then no longer by separate hops, and the rate is only a scale.", "r²SCAN+rVV10": "3.0e11, 4.9e11, 8.5e11, 1.2e12", "PBEsol": "1.8e11, 3.2e11, 6.4e11, 9.4e11", "RPBE": "3.5e11, 5.5e11, 9.3e11, 1.3e12", "fastest_over_slowest": "1.9, 1.7, 1.5, 1.3"}}, "sites_and_saddles_in_r²SCAN+rVV10": {"terrace site": {"nearest_neighbours_A": "1 Al at 2.64, 2 Al at 2.66", "distance_beyond_the_edge's_row_A": -3.16, "height_over_the_edge's_row_A": 1.98, "most_displaced_atom_of_the_slab": "Al, by 0.10 Å", "adatom's_Hirshfeld_moment_muB": 0.0, "change_in_the_work_function_eV": 0.06, "atoms_around_the_adatom_A": "Al 0.00 0.00 0.00; Al -0.01 1.28 -2.31; Al 1.48 -1.23 -1.84; Al -1.49 -1.22 -1.84; In -0.01 -3.73 -0.87; Al 2.84 1.20 -2.27; Al -2.86 1.20 -2.28"}, "saddle on the terrace": {"energy_over_the_terrace_site_eV": 0.056, "nearest_neighbours_A": "1 Al at 2.62, 1 Al at 2.63, 1 Al at 2.76", "distance_beyond_the_edge's_row_A": -3.76, "height_over_the_edge's_row_A": 2.0, "most_displaced_atom_of_the_slab": "Al, by 0.17 Å", "adatom's_Hirshfeld_moment_muB": 0.0, "change_in_the_work_function_eV": 0.07, "adatom's_rough_share_of_the_motion_along_the_path": 0.67, "atoms_around_the_adatom_A": "Al 0.00 0.00 0.00; Al 0.33 -1.92 -1.76; Al -1.20 0.67 -2.23; Al 1.67 0.62 -2.10; Al -2.48 -1.73 -1.67; Al 3.13 -1.78 -1.73; Al 0.27 2.99 -2.65"}, "site at the brink": {"energy_over_the_terrace_site_eV": 0.043, "nearest_neighbours_A": "1 Al at 2.60, 1 Al at 2.64, 1 Al at 2.84, 1 In at 3.00", "distance_beyond_the_edge's_row_A": -1.11, "height_over_the_edge's_row_A": 1.91, "most_displaced_atom_of_the_slab": "Al, by 0.43 Å", "adatom's_Hirshfeld_moment_muB": 0.0, "change_in_the_work_function_eV": 0.04, "atoms_around_the_adatom_A": "Al 0.00 0.00 0.00; Al 0.61 -1.82 -1.76; Al -1.08 0.96 -2.21; Al 1.76 0.81 -2.07; In -2.30 -1.55 -1.15; In 3.39 -1.68 -1.20; Al 0.39 3.25 -2.63"}, "saddle of the descent by a hop": {"energy_over_the_terrace_site_eV": 0.612, "nearest_neighbours_A": "1 Al at 2.65, 1 In at 2.81", "distance_beyond_the_edge's_row_A": 0.93, "height_over_the_edge's_row_A": 2.19, "most_displaced_atom_of_the_slab": "In, by 0.13 Å", "adatom's_Hirshfeld_moment_muB": 0.0, "change_in_the_work_function_eV": 0.01, "adatom's_rough_share_of_the_motion_along_the_path": 0.96, "atoms_around_the_adatom_A": "Al 0.00 0.00 0.00; Al 0.97 0.48 -2.42; In -2.04 0.30 -1.91; Al -0.51 2.78 -2.82; In 3.74 0.31 -1.86; Al 0.91 -1.72 -4.14"}, "saddle of the descent by exchange": {"energy_over_the_terrace_site_eV": 0.107, "nearest_neighbours_A": "1 Al at 2.58, 1 Al at 2.65, 1 Al at 2.73, 1 In at 2.83", "distance_beyond_the_edge's_row_A": -0.65, "height_over_the_edge's_row_A": 1.4, "most_displaced_atom_of_the_slab": "Al, by 1.34 Å, with its neighbours 1 Al at 2.56, 1 Al at 2.58, 1 Al at 2.70, 1 In at 2.74, 1 Al at 2.78 Å", "adatom's_Hirshfeld_moment_muB": 0.0, "change_in_the_work_function_eV": -0.02, "adatom's_rough_share_of_the_motion_along_the_path": 0.28, "atoms_around_the_adatom_A": "Al 0.00 0.00 0.00; Al -1.18 -1.87 -1.33; Al 1.23 1.54 -1.77; Al -1.65 1.36 -1.71; In 2.48 -1.08 -0.82; In -3.41 -0.71 -0.26; Al 1.13 -0.70 -3.53; Al -1.67 -0.67 -3.70"}, "site at the step's foot": {"energy_over_the_terrace_site_eV": -0.621, "nearest_neighbours_A": "1 Al at 2.69, 1 Al at 2.71, 1 Al at 2.72, 1 Al at 2.76, 1 In at 2.83", "distance_beyond_the_edge's_row_A": 2.45, "height_over_the_edge's_row_A": -0.1, "most_displaced_atom_of_the_slab": "Al, by 0.18 Å", "adatom's_Hirshfeld_moment_muB": 0.0, "change_in_the_work_function_eV": 0.01, "atoms_around_the_adatom_A": "Al 0.00 0.00 0.00; Al 1.33 0.26 -2.32; Al -0.13 -2.16 -1.63; Al 1.30 2.36 -0.41; Al -1.57 0.25 -2.26; In -1.65 2.30 0.11; Al -0.14 2.65 -2.79; Al 2.69 -2.15 -1.79; Al -2.96 -2.16 -1.80"}, "saddle along the step's foot": {"energy_over_the_terrace_site_eV": -0.277, "nearest_neighbours_A": "1 Al at 2.63, 1 Al at 2.65, 1 Al at 2.83, 1 In at 2.86", "distance_beyond_the_edge's_row_A": 3.1, "height_over_the_edge's_row_A": -0.24, "most_displaced_atom_of_the_slab": "Al, by 0.24 Å", "adatom's_Hirshfeld_moment_muB": 0.0, "change_in_the_work_function_eV": 0.02, "adatom's_rough_share_of_the_motion_along_the_path": 0.8, "atoms_around_the_adatom_A": "Al 0.00 0.00 0.00; Al -0.38 0.96 -2.42; Al 1.15 -1.58 -1.79; Al -1.72 -1.47 -1.70; In -0.36 2.84 0.07; Al 2.45 0.89 -2.09; Al 2.49 3.06 -0.36; Al -3.20 0.92 -2.17; Al -0.32 -3.89 -1.32"}, "rearranged structure": {"energy_over_the_terrace_site_eV": -0.953, "nearest_neighbours_A": "1 Al at 2.73, 1 Al at 2.77, 1 Al at 2.78, 1 Al at 2.80, 2 Al at 2.83, 1 Al at 2.84, 1 In at 2.94", "distance_beyond_the_edge's_row_A": 0.03, "height_over_the_edge's_row_A": -0.01, "most_displaced_atom_of_the_slab": "In, by 2.71 Å, with its neighbours 1 Al at 2.93, 1 Al at 2.94, 1 Al at 2.97, 1 Al at 3.01, 1 Al at 3.02 Å", "adatom's_Hirshfeld_moment_muB": 0.0, "change_in_the_work_function_eV": 0.04, "atoms_around_the_adatom_A": "Al 0.00 0.00 0.00; Al 2.73 0.01 0.01; Al 1.37 2.36 -0.49; Al -1.43 2.34 -0.49; Al 1.37 0.26 -2.43; Al -0.01 -2.14 -1.85; Al -1.44 0.26 -2.42; Al -2.84 0.02 0.00; In -1.45 -2.44 0.79; Al -0.03 2.66 -2.91; Al 2.79 -2.15 -1.78; Al -2.89 -2.13 -1.84"}}, "clean_surface": {"work_function_eV": {"r²SCAN+rVV10": 4.17, "PBEsol": 4.11, "RPBE": 3.92}}, "free_atom": {"moment_muB": {"r²SCAN+rVV10": 1.0, "PBEsol": 1.0, "RPBE": 1.0}}, "notes_on_the_results": {"doubts": ["The search met a structure in which the atom has gone beneath the surface, or displaced or reacted with its atoms, and which is 0.33 eV lower in r²SCAN+rVV10. So any barriers are those of a metastable adatom, and the barrier to that structure, which wasn't calculated, may be lower."]}, "run_times": ["r²SCAN+rVV10 relaxation of a bulk metal in the DFT code (1 atoms): 7 s on 8 vCPUs (AMD EPYC).", "r²SCAN+rVV10 relaxation of a clean slab (80 atoms): 126 s on 16 vCPUs (AMD EPYC).", "search for sites and paths on the learned potential PET-MAD-S v1.6.0 (81 atoms): 769 s on 8 vCPUs (AMD EPYC).", "r²SCAN+rVV10 single points that steer the search in the DFT code, 9 runs (81 atoms): 27 to 189 s each on 16 vCPUs (AMD EPYC, AMD EPYC 9755, Intel Xeon).", "search for sites and paths on the learned potential PET-MAD-S v1.6.0, corrected to the DFT points so far, 5 runs (81 atoms): 430 to 1,144 s each on 8 vCPUs (AMD EPYC).", "r²SCAN+rVV10 points that settle a minimum, and its search for lower states, in the DFT code, 5 runs (81 atoms): 126 to 301 s each on 16 vCPUs (AMD EPYC, Intel Xeon).", "r²SCAN+rVV10 points that settle a saddle, and its search for lower states, in the DFT code, 7 runs (81 atoms): 173 to 570 s each on 16 vCPUs (AMD EPYC, Intel Xeon).", "r²SCAN+rVV10 single point of a clean slab, with the search for lower states, in the DFT code (80 atoms): 297 s on 16 vCPUs (AMD EPYC 9755).", "r²SCAN+rVV10 states of a free atom in the DFT code (1 atoms): 222 s on 8 vCPUs (AMD EPYC).", "r²SCAN+rVV10 single points for the adatom's vibrations in the DFT code, 6 runs (81 atoms): 122 to 214 s each on 16 vCPUs (AMD EPYC 9755, Intel Xeon, Intel Xeon 6975P-C).", "PBEsol relaxation of a bulk metal in the DFT code (1 atoms): 5 s on 8 vCPUs (AMD EPYC).", "PBEsol relaxation of a clean slab, 2 runs (80 atoms): 18 to 158 s each on 16 vCPUs (AMD EPYC, AMD EPYC 9755).", "PBEsol single point of a clean slab, with the search for lower states, in the DFT code (80 atoms): 168 s on 16 vCPUs (AMD EPYC 9755).", "PBEsol states of a free atom in the DFT code (1 atoms): 65 s on 8 vCPUs (AMD EPYC).", "PBEsol points that settle a minimum, and its search for lower states, in the DFT code, 3 runs (81 atoms): 76 to 119 s each on 16 vCPUs (AMD EPYC, Intel Xeon).", "PBEsol points that settle a saddle, and its search for lower states, in the DFT code, 6 runs (81 atoms): 89 to 244 s each on 16 vCPUs (AMD EPYC, Intel Xeon).", "RPBE relaxation of a bulk metal in the DFT code (1 atoms): 6 s on 8 vCPUs (AMD EPYC).", "RPBE relaxation of a clean slab, 2 runs (80 atoms): 26 to 193 s each on 16 vCPUs (AMD EPYC 9755).", "RPBE single point of a clean slab, with the search for lower states, in the DFT code (80 atoms): 194 s on 16 vCPUs (AMD EPYC 9755).", "RPBE states of a free atom in the DFT code (1 atoms): 41 s on 8 vCPUs (AMD EPYC).", "RPBE points that settle a minimum, and its search for lower states, in the DFT code, 3 runs (81 atoms): 92 to 127 s each on 16 vCPUs (AMD EPYC).", "RPBE points that settle a saddle, and its search for lower states, in the DFT code, 6 runs (81 atoms): 95 to 166 s each on 16 vCPUs (AMD EPYC, Intel Xeon)."]}